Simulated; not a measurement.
{"material": "amorphous Si₆₂N₃₈ at 2.305 g/cm³", "nominal_atomic_percent": {"N": 38.0, "Si": 62.0}, "how_its_cells_were_made": "Learned potentials (NEPs) cooled 6 melts of about 100 atoms (starting temperature 3100 to 3500 K) at 5.7 to 22 K/ps, at the stated density. Of several coolings of each, the amorphous one of lowest energy was annealed by the learned potential PET-MAD. The amorphous ones were 6 from NEP89. VASP, in r²SCAN+rVV10 without spin, then relaxed each glass's atoms at 0 K. Springs hindered gas molecules from forming while it was hot. The density is an input. So fast a quench leaves far more dangling bonds than a real film has, and the composition may really crystallise or unmix.", "cell": "Number 3 of 6. One cell's values scatter about the glass's.", "atoms_in_the_cell": {"N": 38, "Si": 62}, "structure": {"method": "A learned potential's quench, last relaxed in r²SCAN+rVV10 by our DFT code.", "cubic_cell_side_angstrom": 11.788, "positions_angstrom": {"N": [[11.0, 4.88, 0.45], [6.36, 5.98, 2.91], [7.94, 6.45, 5.13], [3.61, 4.0, 5.05], [7.86, 7.45, 1.16], [5.06, 1.51, 5.79], [0.57, 8.53, 6.28], [9.38, 5.65, 2.75], [10.82, 8.77, 3.97], [5.05, 6.4, 5.35], [6.5, 8.65, 6.35], [5.67, 10.99, 4.16], [6.51, 3.95, 5.03], [3.52, 9.32, 10.79], [2.07, 7.87, 1.07], [6.88, 11.5, 7.0], [3.5, 6.31, 3.1], [3.85, 10.26, 1.64], [10.91, 6.15, 5.17], [6.41, 8.84, 10.81], [9.49, 8.34, 6.39], [2.11, 9.88, 8.18], [0.62, 6.02, 2.85], [4.73, 2.51, 3.08], [4.91, 7.74, 1.08], [9.38, 9.84, 1.78], [6.69, 9.84, 1.71], [8.1, 9.5, 8.59], [3.57, 8.76, 6.12], [5.1, 9.82, 8.47], [5.17, 8.56, 3.72], [1.83, 8.51, 3.76], [5.25, 11.38, 11.04], [2.05, 6.35, 5.35], [10.86, 7.51, 1.11], [8.08, 10.9, 11.27], [9.27, 8.51, 10.95], [8.01, 9.18, 4.16]], "Si": [[0.35, 3.48, 9.82], [2.52, 1.48, 0.5], [6.46, 8.42, 0.7], [9.51, 9.82, 3.55], [4.1, 10.45, 3.39], [0.44, 8.65, 0.96], [6.47, 5.64, 4.65], [11.64, 0.27, 6.61], [7.99, 8.13, 5.55], [8.69, 0.49, 10.41], [3.74, 0.73, 6.82], [10.25, 0.09, 4.55], [9.74, 8.92, 8.03], [10.96, 3.13, 0.12], [7.87, 1.27, 2.04], [4.99, 7.04, 2.65], [5.03, 2.97, 4.76], [5.57, 1.76, 1.71], [3.65, 10.07, 7.36], [8.71, 2.4, 0.11], [6.66, 9.87, 7.61], [6.34, 0.34, 5.4], [9.34, 5.51, 4.54], [0.17, 9.77, 10.65], [4.36, 11.72, 0.73], [5.49, 1.04, 10.0], [3.51, 8.78, 0.67], [0.22, 1.08, 0.72], [10.74, 5.34, 10.46], [5.09, 9.83, 10.24], [0.44, 9.42, 3.13], [6.54, 9.66, 3.42], [10.55, 7.8, 9.97], [3.56, 5.69, 4.77], [9.36, 8.31, 0.88], [8.53, 4.96, 9.46], [0.68, 5.52, 4.56], [7.98, 9.43, 10.33], [11.02, 0.2, 10.43], [1.76, 1.25, 5.75], [2.34, 0.22, 3.79], [11.0, 1.73, 8.48], [2.04, 8.1, 5.46], [1.98, 3.33, 4.59], [10.92, 7.92, 5.47], [7.79, 5.85, 1.82], [8.03, 10.86, 1.21], [2.01, 7.11, 2.65], [8.23, 3.45, 5.48], [3.0, 2.21, 2.72], [2.81, 2.87, 10.43], [7.43, 4.33, 11.55], [0.19, 0.01, 2.9], [10.93, 5.94, 1.83], [3.33, 0.94, 9.16], [8.71, 2.87, 7.99], [2.31, 10.35, 9.89], [7.32, 0.91, 8.41], [0.43, 9.86, 7.46], [5.06, 8.13, 5.5], [5.39, 3.0, 11.39], [8.3, 1.38, 4.37]]}}, "density": {"method": "It's an input.", "g_per_cm3": 2.3}, "pressure": {"method": "The static pressure at that density, in r²SCAN+rVV10 by our DFT code.", "known_error": "It was within 1.5 GPa of VASP's in 19 films. It depends on the quench, and isn't a prediction of a deposited film's stress.", "gpa": -6.5}, "thermal_conductivity": {"method": "Calculated by the harmonic theory of Allen and Feldman, in r²SCAN+rVV10 without spin, by our plane-wave PAW DFT code. That relaxed the cell's atoms again at its volume, to 0.003 eV/Å, and found its force constants by perturbation theory, at 500 eV and the k-point (¼, ¼, ¼). They were interpolated to 4×4×4 wavevectors. The long-ranged forces of the Born charges are left out in this cell, and the levels there are smeared by 0.05 eV. A mode's diffusivity sums its couplings to the others by the heat flux, and we gave that sum's delta function a Gaussian's standard deviation of 1.4 meV, which is four spacings of the lower half of the modes. The modes have Bose–Einstein statistics, and the structure is frozen at every temperature. Anharmonicity, the long free paths of sound waves, any electrons' heat and a film's interfaces are left out.", "known_error": "It failed its check, and can read far too low. For 17 films of silicon nitride, silicon and carbon at room temperature, it gave a median 0.7 of the measured value, and 0.4 to 1.0 for eight in ten. It told them apart no better than one constant does. Hydrogenated silicon came out at a third of the measured value, and a bulk diamond-like carbon at under a tenth. Three carbon films read 0.8 to 1.5 at room temperature, and 0.4 to 0.9 at 100 K.", "cautions": ["Some of these results are doubtful; see the notes after them."], "at_300_k_w_per_m_k": 0.877, "along_x_y_and_z_at_300_k_w_per_m_k": [1.12, 0.671, 0.842], "by_temperature_w_per_m_k": {"100 K": 0.406, "150 K": 0.601, "200 K": 0.731, "250 K": 0.818, "300 K": 0.877, "400 K": 0.949, "500 K": 0.989, "600 K": 1.01}, "notes_on_the_results": {"cautions": ["In this cell, halving or doubling the Gaussian changes the value at 100 K by 16%.", "Its response to a field was very uneven, or off by over 10% by the program's estimate, so it was run again without the field."]}}, "notes_on_the_results": {"remarks": ["The cells that count have small voids, as 4% of their volume lies over 2.5 Å from any atom."]}, "run_times": ["r²SCAN+rVV10 relaxation, perturbation theory with a field and Allen–Feldman sums in our DFT code (100 atoms): 825 s on 16 vCPUs (AMD EPYC).", "r²SCAN+rVV10 relaxation, perturbation theory and Allen–Feldman sums in our DFT code (100 atoms): 686 s on 16 vCPUs (AMD EPYC)."]}